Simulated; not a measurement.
{"series": "XPS lines: the dangling bonds of one stack, in a stack of SiO₂ on Si(111) (model 2)", "what_changes": "its site. The atom with the hole differs too, as each member says", "about": "These values are gathered from the members' own records, and the series may have further members that aren't given here. A pair of members is compared in the methods that have both. The methods disagree on it if two put it in opposite orders, each by more than any stated margin, and it's otherwise too close to tell if one is within that margin. Signs are counted likewise. A percentage is null where the mean size is within the margin. Agreement between methods doesn't show that they're right.", "quantities": [{"quantity": "the change that the defect makes in an atom's O 1s binding energy, in eV, with the defect in charge −1", "methods_and_checks": ["XPS binding energies by ΔSCF in VASP 6.6.1, with plane waves to 420 eV and PAW potentials, in the screened hybrid HSE06, the meta-GGA r²SCAN and the GGA PBEsol, each self-consistent. A binding energy is the total energy with one core electron taken from one atom, less the ground state's, with the atoms held. The valence electrons relax about the hole. The hole is spherical and has no spin, and the other core electrons are frozen, so there are no multiplets, spin–orbit splittings, satellites or widths. The structures were relaxed beforehand in our DFT code's HSE06. The runs have the one k-point (¼, ¼, ¼). The electron leaves the cell, and the hole's periodic images are removed by this study's own solution of Komsa and Pasquarello's model, with the layers' calculated optical permittivities. That leaves a lone hole at its nearest interface, with the thick layer on each side going on for ever, and with any layer of under 8.5 Å between them as it is. No layer has free carriers. The defect has the lowest form that a search found near its site, from starts that were built by rule or proposed by learned potentials. It's named as it was built, and its bonds show what it became. Only a few of the added and near atoms have a hole. Most near ones were picked for a bond to an added atom or for the largest change of their potential in our DFT code, so they aren't typical. Each charge has the spin that a search for lower electronic states found in our DFT code, and keeps it with the hole. Of the charges that stayed at the defect, those given are up to three that HSE06 has lowest as the Fermi level crosses the gap of Si, with the one at its top, and the neutral one of a bare O vacancy. None under −4 was tried, and those over +4 only for some impurities and added protons. The defect's own images are removed by that model too, with static permittivities, and its cell is lined up with the clean stack at the far atoms. Each binding energy is calculated as a difference from the same line in a gas, and put on an absolute scale by the measured O 1s at 539.9 eV in H₂O (as given in Huang, J. Chem. Theory Comput., 20, 7990, 2024). A shift uses no measured value. The valence edge of Si is its bulk's, at the layer's middle in the clean stack, in each functional's own bands, and a crystal's includes spin–orbit coupling. Its distance from this cell's last filled level is our DFT code's, with r²SCAN's for PBEsol. A measurement from the Fermi level is higher by that level's height over the edge. Against measurements, this study's HSE06 values (r²SCAN's at metals) were off on average by 0.32 eV (28.4%) in 55 shifts of atoms at interfaces or defects (with the right sign in 50 of the 51 of 0.3 eV or more), 0.33 eV (12.1%) in 16 shifts between layers (with the right sign in 16 of the 16 of 0.3 eV or more) and 0.42 eV (42% of a typical shift of 1 eV) in 38 lines counted from another element's or from a metal's Fermi level. Our marks are 25% with nine right signs in ten for each of the first two groups, and 0.5 eV for the third. By those, the first misses. Without GeO₂'s values, whose miss led us to change Ge's PAW file, the first group was 0.29 eV (26.6%) off, and the first misses. 49 more measured values have no calculated one. A measured peak's assignment to a bonding is itself often inferred, and some were measured on another shell, as Ga's and Ge's 3d. Of the shifts in the first two groups, O's 12 were 0.50 eV (32.1%) off. As a test of the frozen core, HSE06's shifts between gas molecules were set against all-electron ΔSCF in PySCF: O 1s was, on average over 15 shifts, 0.02 eV (1%) off. Each value is one atom's, in one small model, and atoms of one bonding differ by a few tenths of an eV in a glass. The core is frozen but for the hole."], "members": [{"member": "a dangling bond on O, backed by one Si (built at H150), 0.8 Å into the amorphous SiO₂ from interface 2: O149, 0.0 Å from the defect's centre, with bonds to one Si", "HSE06": -4.41, "r²SCAN": -4.3, "PBEsol": -4.03}, {"member": "a dangling bond on Si, backed by three Si (a centre of the Pb family) (built at H145), 1.2 Å into the Si from interface 1: O214, 3.7 Å from the defect's centre, with bonds to two Si", "HSE06": -0.44, "r²SCAN": -0.42, "PBEsol": -0.37}, {"member": "a dangling bond on Si, backed by three Si (a centre of the Pb family) (built at H146), 0.6 Å into the Si from interface 2: O193, 3.9 Å from the defect's centre, with bonds to two Si", "HSE06": -0.5, "r²SCAN": -0.48, "PBEsol": -0.44}], "agreement": {"margin": 0.1, "all methods": {"on_each_member's_sign": {"agree": 3, "disagree": 0}, "on_each_pair's_order": {"agree": 2, "disagree": 0, "too_close_to_tell": 1}}, "r²SCAN against HSE06": {"on_each_member's_sign": {"agree": 3, "disagree": 0}, "on_each_pair's_order": {"agree": 2, "disagree": 0, "too_close_to_tell": 1}, "mean_difference": 0.05, "mean_absolute_difference_as_percent_of_the_mean_size": 2.8, "mean_absolute_difference_in_changes_between_members_as_percent_of_their_mean_size": 2.3}, "PBEsol against HSE06": {"on_each_member's_sign": {"agree": 3, "disagree": 0}, "on_each_pair's_order": {"agree": 2, "disagree": 0, "too_close_to_tell": 1}, "mean_difference": 0.17, "mean_absolute_difference_as_percent_of_the_mean_size": 9.5, "mean_absolute_difference_in_changes_between_members_as_percent_of_their_mean_size": 8.1}}}, {"quantity": "the change that the defect makes in an atom's Si 2p binding energy, in eV, with the defect in charge −1", "methods_and_checks": ["XPS binding energies by ΔSCF in VASP 6.6.1, with plane waves to 420 eV and PAW potentials, in the screened hybrid HSE06, the meta-GGA r²SCAN and the GGA PBEsol, each self-consistent. A binding energy is the total energy with one core electron taken from one atom, less the ground state's, with the atoms held. The valence electrons relax about the hole. The hole is spherical and has no spin, and the other core electrons are frozen, so there are no multiplets, spin–orbit splittings, satellites or widths. The structures were relaxed beforehand in our DFT code's HSE06. The runs have the one k-point (¼, ¼, ¼). The electron leaves the cell, and the hole's periodic images are removed by this study's own solution of Komsa and Pasquarello's model, with the layers' calculated optical permittivities. That leaves a lone hole at its nearest interface, with the thick layer on each side going on for ever, and with any layer of under 8.5 Å between them as it is. No layer has free carriers. The defect has the lowest form that a search found near its site, from starts that were built by rule or proposed by learned potentials. It's named as it was built, and its bonds show what it became. Only a few of the added and near atoms have a hole. Most near ones were picked for a bond to an added atom or for the largest change of their potential in our DFT code, so they aren't typical. Each charge has the spin that a search for lower electronic states found in our DFT code, and keeps it with the hole. Of the charges that stayed at the defect, those given are up to three that HSE06 has lowest as the Fermi level crosses the gap of Si, with the one at its top, and the neutral one of a bare O vacancy. None under −4 was tried, and those over +4 only for some impurities and added protons. The defect's own images are removed by that model too, with static permittivities, and its cell is lined up with the clean stack at the far atoms. Each binding energy is calculated as a difference from the same line in a gas, and put on an absolute scale by the measured Si 2p at 107.3 eV in SiH₄ (as given in Ozaki, arXiv:1607.05544, 2016). A shift uses no measured value. The valence edge of Si is its bulk's, at the layer's middle in the clean stack, in each functional's own bands, and a crystal's includes spin–orbit coupling. Its distance from this cell's last filled level is our DFT code's, with r²SCAN's for PBEsol. A measurement from the Fermi level is higher by that level's height over the edge. Against measurements, this study's HSE06 values (r²SCAN's at metals) were off on average by 0.32 eV (28.4%) in 55 shifts of atoms at interfaces or defects (with the right sign in 50 of the 51 of 0.3 eV or more), 0.33 eV (12.1%) in 16 shifts between layers (with the right sign in 16 of the 16 of 0.3 eV or more) and 0.42 eV (42% of a typical shift of 1 eV) in 38 lines counted from another element's or from a metal's Fermi level. Our marks are 25% with nine right signs in ten for each of the first two groups, and 0.5 eV for the third. By those, the first misses. Without GeO₂'s values, whose miss led us to change Ge's PAW file, the first group was 0.29 eV (26.6%) off, and the first misses. 49 more measured values have no calculated one. A measured peak's assignment to a bonding is itself often inferred, and some were measured on another shell, as Ga's and Ge's 3d. Of the shifts in the first two groups, Si's 36 were 0.20 eV (10.8%) off. As a test of the frozen core, HSE06's shifts between gas molecules were set against all-electron ΔSCF in PySCF: Si 2p was, on average over 5 shifts, 0.26 eV (12%) too large. Each value is one atom's, in one small model, and atoms of one bonding differ by a few tenths of an eV in a glass. The core is frozen but for the hole."], "members": [{"member": "a dangling bond on O, backed by one Si (built at H150), 0.8 Å into the amorphous SiO₂ from interface 2: Si6, 1.5 Å from the defect's centre, with bonds to three Si and one O", "HSE06": -1.49, "r²SCAN": -1.46, "PBEsol": -1.35}, {"member": "a dangling bond on Si, backed by three Si (a centre of the Pb family) (built at H145), 1.2 Å into the Si from interface 1: Si137, 0.0 Å from the defect's centre, with bonds to three Si", "HSE06": -1.52, "r²SCAN": -1.51, "PBEsol": -1.3}, {"member": "a dangling bond on Si, backed by three Si (a centre of the Pb family) (built at H146), 0.6 Å into the Si from interface 2: Si5, 0.0 Å from the defect's centre, with bonds to three Si", "HSE06": -1.51, "r²SCAN": -1.51, "PBEsol": -1.28}], "agreement": {"margin": 0.1, "all methods": {"on_each_member's_sign": {"agree": 3, "disagree": 0}, "on_each_pair's_order": {"agree": 0, "disagree": 0, "too_close_to_tell": 3}}, "r²SCAN against HSE06": {"on_each_member's_sign": {"agree": 3, "disagree": 0}, "on_each_pair's_order": {"agree": 0, "disagree": 0, "too_close_to_tell": 3}, "mean_difference": 0.0133, "mean_absolute_difference_as_percent_of_the_mean_size": 0.9, "mean_absolute_difference_in_changes_between_members_as_percent_of_their_mean_size": null}, "PBEsol against HSE06": {"on_each_member's_sign": {"agree": 3, "disagree": 0}, "on_each_pair's_order": {"agree": 0, "disagree": 0, "too_close_to_tell": 3}, "mean_difference": 0.197, "mean_absolute_difference_as_percent_of_the_mean_size": 13.1, "mean_absolute_difference_in_changes_between_members_as_percent_of_their_mean_size": null}}}, {"quantity": "the change that the defect makes in an atom's O 1s binding energy, in eV, with the defect in charge +1", "methods_and_checks": ["XPS binding energies by ΔSCF in VASP 6.6.1, with plane waves to 420 eV and PAW potentials, in the screened hybrid HSE06, the meta-GGA r²SCAN and the GGA PBEsol, each self-consistent. A binding energy is the total energy with one core electron taken from one atom, less the ground state's, with the atoms held. The valence electrons relax about the hole. The hole is spherical and has no spin, and the other core electrons are frozen, so there are no multiplets, spin–orbit splittings, satellites or widths. The structures were relaxed beforehand in our DFT code's HSE06. The runs have the one k-point (¼, ¼, ¼). The electron leaves the cell, and the hole's periodic images are removed by this study's own solution of Komsa and Pasquarello's model, with the layers' calculated optical permittivities. That leaves a lone hole at its nearest interface, with the thick layer on each side going on for ever, and with any layer of under 8.5 Å between them as it is. No layer has free carriers. The defect has the lowest form that a search found near its site, from starts that were built by rule or proposed by learned potentials. It's named as it was built, and its bonds show what it became. Only a few of the added and near atoms have a hole. Most near ones were picked for a bond to an added atom or for the largest change of their potential in our DFT code, so they aren't typical. Each charge has the spin that a search for lower electronic states found in our DFT code, and keeps it with the hole. Of the charges that stayed at the defect, those given are up to three that HSE06 has lowest as the Fermi level crosses the gap of Si, with the one at its top, and the neutral one of a bare O vacancy. None under −4 was tried, and those over +4 only for some impurities and added protons. The defect's own images are removed by that model too, with static permittivities, and its cell is lined up with the clean stack at the far atoms. Each binding energy is calculated as a difference from the same line in a gas, and put on an absolute scale by the measured O 1s at 539.9 eV in H₂O (as given in Huang, J. Chem. Theory Comput., 20, 7990, 2024). A shift uses no measured value. The valence edge of Si is its bulk's, at the layer's middle in the clean stack, in each functional's own bands, and a crystal's includes spin–orbit coupling. Its distance from this cell's last filled level is our DFT code's, with r²SCAN's for PBEsol. A measurement from the Fermi level is higher by that level's height over the edge. Against measurements, this study's HSE06 values (r²SCAN's at metals) were off on average by 0.32 eV (28.4%) in 55 shifts of atoms at interfaces or defects (with the right sign in 50 of the 51 of 0.3 eV or more), 0.33 eV (12.1%) in 16 shifts between layers (with the right sign in 16 of the 16 of 0.3 eV or more) and 0.42 eV (42% of a typical shift of 1 eV) in 38 lines counted from another element's or from a metal's Fermi level. Our marks are 25% with nine right signs in ten for each of the first two groups, and 0.5 eV for the third. By those, the first misses. Without GeO₂'s values, whose miss led us to change Ge's PAW file, the first group was 0.29 eV (26.6%) off, and the first misses. 49 more measured values have no calculated one. A measured peak's assignment to a bonding is itself often inferred, and some were measured on another shell, as Ga's and Ge's 3d. Of the shifts in the first two groups, O's 12 were 0.50 eV (32.1%) off. As a test of the frozen core, HSE06's shifts between gas molecules were set against all-electron ΔSCF in PySCF: O 1s was, on average over 15 shifts, 0.02 eV (1%) off. Each value is one atom's, in one small model, and atoms of one bonding differ by a few tenths of an eV in a glass. The core is frozen but for the hole."], "members": [{"member": "a dangling bond on Si, backed by three O (built at H148), 1.0 Å into the amorphous SiO₂ from interface 1: O201, 1.8 Å from the defect's centre, with bonds to three Si", "HSE06": 2.44, "r²SCAN": 2.37}, {"member": "a dangling bond on Si, backed by three Si (a centre of the Pb family) (built at H145), 2.0 Å into the Si from interface 1: O214, 4.0 Å from the defect's centre, with bonds to two Si", "HSE06": 0.35}, {"member": "a dangling bond on Si, backed by three Si (a centre of the Pb family) (built at H146), 1.5 Å into the Si from interface 2: O193, 4.4 Å from the defect's centre, with bonds to two Si", "HSE06": 0.37, "r²SCAN": 0.33, "PBEsol": 0.31}], "agreement": {"margin": 0.1, "all methods": {"on_each_member's_sign": {"agree": 2, "disagree": 0}, "on_each_pair's_order": {"agree": 1, "disagree": 0}}, "r²SCAN against HSE06": {"on_each_member's_sign": {"agree": 2, "disagree": 0}, "on_each_pair's_order": {"agree": 1, "disagree": 0}, "mean_difference": -0.055, "mean_absolute_difference_as_percent_of_the_mean_size": 3.9, "mean_absolute_difference_in_changes_between_members_as_percent_of_their_mean_size": 1.4}}}, {"quantity": "the change that the defect makes in an atom's O 1s binding energy, in eV, with the defect in charge 0", "methods_and_checks": ["XPS binding energies by ΔSCF in VASP 6.6.1, with plane waves to 420 eV and PAW potentials, in the screened hybrid HSE06, the meta-GGA r²SCAN and the GGA PBEsol, each self-consistent. A binding energy is the total energy with one core electron taken from one atom, less the ground state's, with the atoms held. The valence electrons relax about the hole. The hole is spherical and has no spin, and the other core electrons are frozen, so there are no multiplets, spin–orbit splittings, satellites or widths. The structures were relaxed beforehand in our DFT code's HSE06. The runs have the one k-point (¼, ¼, ¼). The electron leaves the cell, and the hole's periodic images are removed by this study's own solution of Komsa and Pasquarello's model, with the layers' calculated optical permittivities. That leaves a lone hole at its nearest interface, with the thick layer on each side going on for ever, and with any layer of under 8.5 Å between them as it is. No layer has free carriers. The defect has the lowest form that a search found near its site, from starts that were built by rule or proposed by learned potentials. It's named as it was built, and its bonds show what it became. Only a few of the added and near atoms have a hole. Most near ones were picked for a bond to an added atom or for the largest change of their potential in our DFT code, so they aren't typical. Each charge has the spin that a search for lower electronic states found in our DFT code, and keeps it with the hole. Of the charges that stayed at the defect, those given are up to three that HSE06 has lowest as the Fermi level crosses the gap of Si, with the one at its top, and the neutral one of a bare O vacancy. None under −4 was tried, and those over +4 only for some impurities and added protons. The defect's own images are removed by that model too, with static permittivities, and its cell is lined up with the clean stack at the far atoms. Each binding energy is calculated as a difference from the same line in a gas, and put on an absolute scale by the measured O 1s at 539.9 eV in H₂O (as given in Huang, J. Chem. Theory Comput., 20, 7990, 2024). A shift uses no measured value. The valence edge of Si is its bulk's, at the layer's middle in the clean stack, in each functional's own bands, and a crystal's includes spin–orbit coupling. Its distance from this cell's last filled level is our DFT code's, with r²SCAN's for PBEsol. A measurement from the Fermi level is higher by that level's height over the edge. Against measurements, this study's HSE06 values (r²SCAN's at metals) were off on average by 0.32 eV (28.4%) in 55 shifts of atoms at interfaces or defects (with the right sign in 50 of the 51 of 0.3 eV or more), 0.33 eV (12.1%) in 16 shifts between layers (with the right sign in 16 of the 16 of 0.3 eV or more) and 0.42 eV (42% of a typical shift of 1 eV) in 38 lines counted from another element's or from a metal's Fermi level. Our marks are 25% with nine right signs in ten for each of the first two groups, and 0.5 eV for the third. By those, the first misses. Without GeO₂'s values, whose miss led us to change Ge's PAW file, the first group was 0.29 eV (26.6%) off, and the first misses. 49 more measured values have no calculated one. A measured peak's assignment to a bonding is itself often inferred, and some were measured on another shell, as Ga's and Ge's 3d. Of the shifts in the first two groups, O's 12 were 0.50 eV (32.1%) off. As a test of the frozen core, HSE06's shifts between gas molecules were set against all-electron ΔSCF in PySCF: O 1s was, on average over 15 shifts, 0.02 eV (1%) off. Each value is one atom's, in one small model, and atoms of one bonding differ by a few tenths of an eV in a glass. The core is frozen but for the hole."], "members": [{"member": "a dangling bond on Si, backed by three O (built at H148), 1.2 Å into the amorphous SiO₂ from interface 1: O201, 3.0 Å from the defect's centre, with bonds to two Si", "HSE06": 0.0, "r²SCAN": 0.0, "PBEsol": -0.01}, {"member": "a dangling bond on Si, backed by three Si (a centre of the Pb family) (built at H145), 1.6 Å into the Si from interface 1: O214, 3.8 Å from the defect's centre, with bonds to two Si", "HSE06": 0.0, "r²SCAN": -0.01, "PBEsol": -0.01}, {"member": "a dangling bond on Si, backed by three Si (a centre of the Pb family) (built at H146), 1.1 Å into the Si from interface 2: O193, 4.1 Å from the defect's centre, with bonds to two Si", "HSE06": -0.01, "r²SCAN": -0.01, "PBEsol": -0.02}], "agreement": {"margin": 0.1, "all methods": {"on_each_member's_sign": {"agree": 0, "disagree": 0, "too_close_to_tell": 3}, "on_each_pair's_order": {"agree": 0, "disagree": 0, "too_close_to_tell": 3}}, "r²SCAN against HSE06": {"on_each_member's_sign": {"agree": 0, "disagree": 0, "too_close_to_tell": 3}, "on_each_pair's_order": {"agree": 0, "disagree": 0, "too_close_to_tell": 3}, "mean_difference": -0.00333, "mean_absolute_difference_as_percent_of_the_mean_size": null, "mean_absolute_difference_in_changes_between_members_as_percent_of_their_mean_size": null}, "PBEsol against HSE06": {"on_each_member's_sign": {"agree": 0, "disagree": 0, "too_close_to_tell": 3}, "on_each_pair's_order": {"agree": 0, "disagree": 0, "too_close_to_tell": 3}, "mean_difference": -0.01, "mean_absolute_difference_as_percent_of_the_mean_size": null, "mean_absolute_difference_in_changes_between_members_as_percent_of_their_mean_size": null}}}]}